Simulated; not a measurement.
{"series": "Wet etching by H₂O₂, as an oxidant, with 3 further water molecules: Si–GeH₃, with OH or GeH₃ on the centre", "what_changes": "the number of GeH₃ groups on the centre", "about": "These values are gathered from the members' own records, and the series may have further members that aren't given here. A pair of members is compared in the methods that have both. The methods disagree on it if two put it in opposite orders, each by more than any stated margin, and it's otherwise too close to tell if one is within that margin. Signs are counted likewise. A percentage is null where the mean size is within the margin. Agreement between methods doesn't show that they're right.", "quantities": [{"quantity": "the free-energy barrier at 25 °C, in kJ/mol, as the largest rise from the separate reactants, their complex or an intermediate", "methods_and_checks": ["Each cluster is a free molecule, whose name gives the bond that breaks after a dash, or as atoms 1 and 2 of its SMILES, and one step's rate isn't a film's etch rate. The functionals' values are def2-TZVPD single points by PySCF 2.15.1, in SMD water unless another continuum is named, on B3LYP-D4's structures, which a learned potential proposed, and with B3LYP-D4's vibrations. Any CCSD(T) is Psi4 1.11's DLPNO, with MP2's correction to the basis limit and ωB97M-V's solvation. The separate reactants are the cluster alone, and the etchant with its waters, each at 1 mol/L but for water, which is pure. Every method's barrier is along the path whose top is the lowest found by ωB97M-V, though it may start from a minimum beside that path, and every method's highest free energy is on that same path, which needn't be the lowest by the other methods. These calculations missed their check against measurements. ωB97M-V's barriers are 13 kJ/mol (17%) off on average for molecules in water, and order 49 of 53 clearly different pairs rightly, but its differences are about as far off as the measured ones are large. Against films' etch rates it's 27 kJ/mol (30%) off for Si, Ge and their compounds, and 44 (54%) too low for metals' oxides. It orders only 24 of 35 clear pairs of films rightly, and wrongly makes nitride faster than silica in dilute HF, and Ge slower than Si in H₂O₂.", "In our oxidations by peroxides, ωB97M-V is on average 14 kJ/mol (about 12% of the barrier) above CCSD(T) at 100 highest saddles whose O–O is over 1.7 Å, by up to 49, but on average level with it at 292 shorter ones. So a barrier with a long O–O is probably too high, and its choice between two mechanisms with unlike O–O lengths is unreliable.", "The products' complex is the lowest oxidised form that was found, which may lie further steps beyond the last saddle."], "members": [{"member": "Si(OH)₃–GeH₃", "note": "Oxidation in several steps.", "ωB97M-V": 95.9, "PBE0-D3(BJ)": 78.5, "r²SCAN-D4": 56.0, "LC-ωPBE-D3(BJ)": 113.7, "ωB97M-V in C-PCM": 94.6}, {"member": "Si(GeH₃)(OH)₂–GeH₃", "note": "Oxidation in several steps.", "ωB97M-V": 99.2, "PBE0-D3(BJ)": 82.2, "r²SCAN-D4": 53.8, "LC-ωPBE-D3(BJ)": 121.7, "CCSD(T)": 97.4, "ωB97M-V in C-PCM": 99.9}, {"member": "Si(GeH₃)₂(OH)–GeH₃", "note": "Oxidation in several steps.", "ωB97M-V": 91.2, "PBE0-D3(BJ)": 80.4, "r²SCAN-D4": 64.2, "LC-ωPBE-D3(BJ)": 110.1, "ωB97M-V in C-PCM": 89.5}, {"member": "Si(GeH₃)₃–GeH₃", "note": "Oxidation in several steps.", "ωB97M-V": 135.3, "PBE0-D3(BJ)": 128.7, "r²SCAN-D4": 101.3, "LC-ωPBE-D3(BJ)": 156.5, "ωB97M-V in C-PCM": 139.1}], "agreement": {"margin": 4.0, "all methods": {"on_each_member's_sign": {"agree": 4, "disagree": 0}, "on_each_pair's_order": {"agree": 3, "disagree": 2, "too_close_to_tell": 1}}, "PBE0-D3(BJ) against ωB97M-V": {"on_each_member's_sign": {"agree": 4, "disagree": 0}, "on_each_pair's_order": {"agree": 3, "disagree": 0, "too_close_to_tell": 3}, "mean_difference": -13.0, "mean_absolute_difference_as_percent_of_the_mean_size": 12.3, "mean_absolute_difference_in_changes_between_members_as_percent_of_their_mean_size": 28.5}, "r²SCAN-D4 against ωB97M-V": {"on_each_member's_sign": {"agree": 4, "disagree": 0}, "on_each_pair's_order": {"agree": 3, "disagree": 2, "too_close_to_tell": 1}, "mean_difference": -36.6, "mean_absolute_difference_as_percent_of_the_mean_size": 34.7, "mean_absolute_difference_in_changes_between_members_as_percent_of_their_mean_size": 45.1}, "LC-ωPBE-D3(BJ) against ωB97M-V": {"on_each_member's_sign": {"agree": 4, "disagree": 0}, "on_each_pair's_order": {"agree": 4, "disagree": 0, "too_close_to_tell": 2}, "mean_difference": 20.1, "mean_absolute_difference_as_percent_of_the_mean_size": 19.1, "mean_absolute_difference_in_changes_between_members_as_percent_of_their_mean_size": 12.1}, "ωB97M-V in C-PCM against ωB97M-V": {"on_each_member's_sign": {"agree": 4, "disagree": 0}, "on_each_pair's_order": {"agree": 5, "disagree": 0, "too_close_to_tell": 1}, "mean_difference": 0.375, "mean_absolute_difference_as_percent_of_the_mean_size": 1.8, "mean_absolute_difference_in_changes_between_members_as_percent_of_their_mean_size": 13.6}}}, {"quantity": "the path's highest free energy above the separate reactants at 25 °C, in kJ/mol", "methods_and_checks": ["Each cluster is a free molecule, whose name gives the bond that breaks after a dash, or as atoms 1 and 2 of its SMILES, and one step's rate isn't a film's etch rate. The functionals' values are def2-TZVPD single points by PySCF 2.15.1, in SMD water unless another continuum is named, on B3LYP-D4's structures, which a learned potential proposed, and with B3LYP-D4's vibrations. Any CCSD(T) is Psi4 1.11's DLPNO, with MP2's correction to the basis limit and ωB97M-V's solvation. The separate reactants are the cluster alone, and the etchant with its waters, each at 1 mol/L but for water, which is pure. Every method's barrier is along the path whose top is the lowest found by ωB97M-V, though it may start from a minimum beside that path, and every method's highest free energy is on that same path, which needn't be the lowest by the other methods. These calculations missed their check against measurements. ωB97M-V's barriers are 13 kJ/mol (17%) off on average for molecules in water, and order 49 of 53 clearly different pairs rightly, but its differences are about as far off as the measured ones are large. Against films' etch rates it's 27 kJ/mol (30%) off for Si, Ge and their compounds, and 44 (54%) too low for metals' oxides. It orders only 24 of 35 clear pairs of films rightly, and wrongly makes nitride faster than silica in dilute HF, and Ge slower than Si in H₂O₂.", "In our oxidations by peroxides, ωB97M-V is on average 14 kJ/mol (about 12% of the barrier) above CCSD(T) at 100 highest saddles whose O–O is over 1.7 Å, by up to 49, but on average level with it at 292 shorter ones. So a barrier with a long O–O is probably too high, and its choice between two mechanisms with unlike O–O lengths is unreliable.", "The products' complex is the lowest oxidised form that was found, which may lie further steps beyond the last saddle."], "members": [{"member": "Si(OH)₃–GeH₃", "ωB97M-V": 95.9, "PBE0-D3(BJ)": 78.5, "r²SCAN-D4": 56.0, "LC-ωPBE-D3(BJ)": 113.7, "ωB97M-V in C-PCM": 94.6}, {"member": "Si(GeH₃)(OH)₂–GeH₃", "ωB97M-V": 99.2, "PBE0-D3(BJ)": 82.2, "r²SCAN-D4": 53.8, "LC-ωPBE-D3(BJ)": 121.7, "CCSD(T)": 97.4, "ωB97M-V in C-PCM": 99.9}, {"member": "Si(GeH₃)₂(OH)–GeH₃", "ωB97M-V": 91.2, "PBE0-D3(BJ)": 80.4, "r²SCAN-D4": 64.2, "LC-ωPBE-D3(BJ)": 110.1, "ωB97M-V in C-PCM": 89.5}, {"member": "Si(GeH₃)₃–GeH₃", "ωB97M-V": 135.3, "PBE0-D3(BJ)": 128.7, "r²SCAN-D4": 101.3, "LC-ωPBE-D3(BJ)": 156.5, "ωB97M-V in C-PCM": 139.1}], "agreement": {"margin": 4.0, "all methods": {"on_each_member's_sign": {"agree": 4, "disagree": 0}, "on_each_pair's_order": {"agree": 3, "disagree": 2, "too_close_to_tell": 1}}, "PBE0-D3(BJ) against ωB97M-V": {"on_each_member's_sign": {"agree": 4, "disagree": 0}, "on_each_pair's_order": {"agree": 3, "disagree": 0, "too_close_to_tell": 3}, "mean_difference": -13.0, "mean_absolute_difference_as_percent_of_the_mean_size": 12.3, "mean_absolute_difference_in_changes_between_members_as_percent_of_their_mean_size": 28.5}, "r²SCAN-D4 against ωB97M-V": {"on_each_member's_sign": {"agree": 4, "disagree": 0}, "on_each_pair's_order": {"agree": 3, "disagree": 2, "too_close_to_tell": 1}, "mean_difference": -36.6, "mean_absolute_difference_as_percent_of_the_mean_size": 34.7, "mean_absolute_difference_in_changes_between_members_as_percent_of_their_mean_size": 45.1}, "LC-ωPBE-D3(BJ) against ωB97M-V": {"on_each_member's_sign": {"agree": 4, "disagree": 0}, "on_each_pair's_order": {"agree": 4, "disagree": 0, "too_close_to_tell": 2}, "mean_difference": 20.1, "mean_absolute_difference_as_percent_of_the_mean_size": 19.1, "mean_absolute_difference_in_changes_between_members_as_percent_of_their_mean_size": 12.1}, "ωB97M-V in C-PCM against ωB97M-V": {"on_each_member's_sign": {"agree": 4, "disagree": 0}, "on_each_pair's_order": {"agree": 5, "disagree": 0, "too_close_to_tell": 1}, "mean_difference": 0.375, "mean_absolute_difference_as_percent_of_the_mean_size": 1.8, "mean_absolute_difference_in_changes_between_members_as_percent_of_their_mean_size": 13.6}}}, {"quantity": "the free energy of the whole reaction with the neutral reagent, between separate molecules with no explicit water at 25 °C, in kJ/mol", "methods_and_checks": ["Each cluster is a free molecule, whose name gives the bond that breaks after a dash, or as atoms 1 and 2 of its SMILES, and one step's rate isn't a film's etch rate. The functionals' values are def2-TZVPD single points by PySCF 2.15.1, in SMD water unless another continuum is named, on B3LYP-D4's structures, which a learned potential proposed, and with B3LYP-D4's vibrations. Any CCSD(T) is Psi4 1.11's DLPNO, with MP2's correction to the basis limit and ωB97M-V's solvation. The separate reactants are the cluster alone, and the etchant with its waters, each at 1 mol/L but for water, which is pure.", "Against eight measured equilibria, ωB97M-V's net reactions are 28 kJ/mol (109%) too favourable for the four in which HF replaces a borate's OH, and 6 (47%) off on average for the rest."], "members": [{"member": "Si(OH)₃–GeH₃", "ωB97M-V": -469.8, "PBE0-D3(BJ)": -448.8, "r²SCAN-D4": -460.3, "LC-ωPBE-D3(BJ)": -463.4, "CCSD(T)": -477.1, "ωB97M-V in C-PCM": -467.1}, {"member": "Si(GeH₃)(OH)₂–GeH₃", "ωB97M-V": -470.1, "PBE0-D3(BJ)": -449.2, "r²SCAN-D4": -461.9, "LC-ωPBE-D3(BJ)": -463.4, "CCSD(T)": -476.9, "ωB97M-V in C-PCM": -467.3}, {"member": "Si(GeH₃)₂(OH)–GeH₃", "ωB97M-V": -446.1, "PBE0-D3(BJ)": -423.2, "r²SCAN-D4": -434.9, "LC-ωPBE-D3(BJ)": -439.2, "CCSD(T)": -451.6, "ωB97M-V in C-PCM": -443.7}, {"member": "Si(GeH₃)₃–GeH₃", "ωB97M-V": -399.2, "PBE0-D3(BJ)": -377.5, "r²SCAN-D4": -389.2, "LC-ωPBE-D3(BJ)": -392.1, "CCSD(T)": -405.2, "ωB97M-V in C-PCM": -396.7}], "agreement": {"margin": 4.0, "all methods": {"on_each_member's_sign": {"agree": 4, "disagree": 0}, "on_each_pair's_order": {"agree": 5, "disagree": 0, "too_close_to_tell": 1}}, "PBE0-D3(BJ) against ωB97M-V": {"on_each_member's_sign": {"agree": 4, "disagree": 0}, "on_each_pair's_order": {"agree": 5, "disagree": 0, "too_close_to_tell": 1}, "mean_difference": 21.6, "mean_absolute_difference_as_percent_of_the_mean_size": 4.8, "mean_absolute_difference_in_changes_between_members_as_percent_of_their_mean_size": 2.8}, "r²SCAN-D4 against ωB97M-V": {"on_each_member's_sign": {"agree": 4, "disagree": 0}, "on_each_pair's_order": {"agree": 5, "disagree": 0, "too_close_to_tell": 1}, "mean_difference": 9.73, "mean_absolute_difference_as_percent_of_the_mean_size": 2.2, "mean_absolute_difference_in_changes_between_members_as_percent_of_their_mean_size": 4.0}, "LC-ωPBE-D3(BJ) against ωB97M-V": {"on_each_member's_sign": {"agree": 4, "disagree": 0}, "on_each_pair's_order": {"agree": 5, "disagree": 0, "too_close_to_tell": 1}, "mean_difference": 6.78, "mean_absolute_difference_as_percent_of_the_mean_size": 1.5, "mean_absolute_difference_in_changes_between_members_as_percent_of_their_mean_size": 1.0}, "CCSD(T) against ωB97M-V": {"on_each_member's_sign": {"agree": 4, "disagree": 0}, "on_each_pair's_order": {"agree": 5, "disagree": 0, "too_close_to_tell": 1}, "mean_difference": -6.4, "mean_absolute_difference_as_percent_of_the_mean_size": 1.4, "mean_absolute_difference_in_changes_between_members_as_percent_of_their_mean_size": 2.6}, "ωB97M-V in C-PCM against ωB97M-V": {"on_each_member's_sign": {"agree": 4, "disagree": 0}, "on_each_pair's_order": {"agree": 5, "disagree": 0, "too_close_to_tell": 1}, "mean_difference": 2.6, "mean_absolute_difference_as_percent_of_the_mean_size": 0.6, "mean_absolute_difference_in_changes_between_members_as_percent_of_their_mean_size": 0.6}}}]}